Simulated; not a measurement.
{"formula": "Ca2OTe", "space_group": "P4/nmm", "property": "spin–orbit splittings at the band edges", "method": {"name": "r²SCAN with spin–orbit coupling", "program": "dft", "known_error": "In our tests on 11 semiconductors with no atom heavier than tellurium, r²SCAN's split-off energies were typically 5% under the measured ones (in Carrier and Wei, arXiv:cond-mat/0403409), while its gaps are usually too narrow, and its spin splittings have had only one test against measurement (Sakano et al., arXiv:1205.3005)."}, "notes": ["The bands, and so the gap, were made self-consistent with spin–orbit coupling, with no atom moved.", "The crystal has an inversion, which with time reversal keeps every level twofold, so no band's spins are split.", "The remaining notes are on the crystal's structure and ground state.", "The gap in r²SCAN is typically 20 to 30% too narrow, by our tests.", "With spin–orbit coupling a gap in r²SCAN is usually too narrow, so it needn't be nearer the real one than the gap without."], "structure": {"origin_choice": 2, "cell": {"a": 4.505, "c": 9.035}, "sites": [["Ca", "2a", 0.75, 0.25, 0], ["Ca", "2c", 0.25, 0.25, 0.3246], ["O", "2c", 0.25, 0.25, 0.0776], ["Te", "2c", 0.25, 0.25, 0.6859]], "relaxed_in": "r²SCAN", "starting_structure": "a guess, made by putting other elements into another crystal's structure, and relaxing or resizing it with learned potentials"}, "values": {"r²SCAN_gap_without_the_coupling_eV": 2.29, "r²SCAN_gap_with_the_coupling_eV": 2.12, "valence_top_at": "Γ", "conduction_bottom_at": "Γ", "valence_spin_splitting_meV": 0, "valence_spin_splitting_coefficient_α_eV_Å": 0, "conduction_spin_splitting_meV": 0, "conduction_spin_splitting_coefficient_α_eV_Å": 0}, "ground_state": {"method": "r²SCAN", "program": "dft", "energy_above_hull_meV_per_atom": 26, "magnetic_order": "none"}, "notes_on_the_results": {"notes": ["Without the coupling, neither edge is a threefold level that lies clear of the other bands, so no split-off energy is given."]}, "run_times": {"this_property": ["r²SCAN+SOC single point with band energies (8 atoms, 75 k-points, with a search for the band edges over many further k-points): 8 s on 16 vCPUs (AMD EPYC)."]}}